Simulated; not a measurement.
{"formula": "BaIn4Ga", "space_group": "Cmcm", "property": "optical response and colour of a metal", "method": {"name": "r²SCAN", "program": "dft", "known_error": "In our tests on 21 metals, its reflectance near 633 nm missed the measured one by 4 percentage points in the median, but by 19 to 28 in copper, TiN and AuAl₂, and in an earlier test by 38 in VN."}, "notes": ["The spectrum is that of independent particles, without local fields or spin–orbit coupling. The free electrons' damping isn't calculated, but taken as 0.1 eV. The transitions between bands are smeared by 0.1 eV, and their lifetimes, which would smooth peaks and dips, are left out.", "A reflectance is a flat surface's at normal incidence, and the colour is that of its mirror reflection in daylight. They and ε are means over polarisations. The film is free-standing and has that mean ε, and the sunlight is AM1.5G. The sphere is far smaller than the wavelength, and a value for a range is a mean over photon energy.", "The lowest plasmon is taken as the first energy at which ε₁ rises through zero with an ε₂ under 2, or under 5 if that zero is sharp. The strongest peak of energy loss can lie far higher. Over 8 eV ε₁ often grazes zero, so the plasmon can be many eV wide, and another zero could have counted. Its energy hasn't been tested against measurement."], "structure": {"cell": {"a": 4.96, "b": 18.065, "c": 7.484}, "sites": [["Ba", "4c", 0, 0.3773, 0.25], ["In", "4a", 0, 0, 0], ["In", "4c", 0, 0.566, 0.25], ["In", "8f", 0, 0.1787, 0.0514], ["Ga", "4c", 0, 0.7211, 0.25]], "relaxed_in": "r²SCAN", "starting_structure": "a calculated one from the Alexandria database"}, "values": {"unscreened_plasma_energy_of_free_electrons_eV": 4.6, "least_unscreened_plasma_energy_over_polarisations_eV": 4.14, "polarisation_of_plasmon_and_onset": "along a", "lowest_plasmon_eV": 10.71, "interband_onset_eV": null, "reflectance_percent": {"450 nm": 69, "550 nm": 70, "633 nm": 72, "650 nm": 72}, "permittivity_at_633_nm": {"ε1": -17, "ε2": 23}, "interband_ε2": {"0.5 eV": 144, "0.75 eV": 70, "1 eV": 45, "1.25 eV": 41, "1.5 eV": 31, "2 eV": 21, "3 eV": 12, "5 eV": 3.0}, "plasmonic_quality_−ε1/ε2_at_633_nm": 0.75, "colour_CIELAB": {"L*": 87, "a*": 1, "b*": 1, "C*": 2}, "sunlight_absorbed_by_an_opaque_piece_percent": 26, "daylight_through_a_10_nm_film_percent": 20, "width_of_hyperbolic_range_eV": 0.0, "absorption_of_a_small_sphere_in_water_um2_per_um3": {"400 to 700 nm": 12, "700 to 1350 nm": 3.1}, "mean_interband_ε2_from_800_to_2500_nm": 58}, "ground_state": {"method": "r²SCAN", "program": "dft", "energy_above_hull_meV_per_atom": 101, "magnetic_order": "none"}, "notes_on_the_results": {"notes": ["The free electrons' plasma energy is 4.60 eV (4.9 along a, 4.1 along b and 4.7 along c). The plasmon is given for light polarised along a, where the crystal conducts best. With the transitions between bands, the lowest plasmon lies at 10.71 eV, where that polarisation's ε₁ rises through zero and ε₂, with the free electrons' part, is 0.21.", "For light polarised along a, the ε₂ of the transitions between bands is already over 1 at 0.3 eV, the lowest energy that is looked at, so no onset is given. A clear window, in which it stays under 1 just above the plasmon, is looked for only where the plasmon lies under 5 eV.", "At 633 nm, depending on the polarisation, it reflects 76% along a, 72% along b and 69% along c, a contrast of 7 points.", "The absorption of a small sphere of it in water has no strong, clear peak between 0.5 and 5 eV, but rises to 140 μm² per μm³ by 5 eV. The sphere's plasmon needs ε₁ near −3.5 and a small ε₂."]}, "run_times": {"this_property": ["r²SCAN single point with independent-particle optics (12 atoms, 200 k-points, 100-point k-mesh for the optics, 178 bands, k·p interpolation between the k-points): 2.2 min on 4 vCPUs (AMD EPYC)."]}}